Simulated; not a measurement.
{"guest": "Ru", "face": "θ-CuAl₂(001)", "about": "Ru in place of Cu, from the face inwards. That bears on whether it gathers at the face of a growing film of CuAl2, or is buried in it. The face was cut from the crystal with a = 6.04, c = 4.87 Å, with Al outermost.", "method": "Plane-wave PAW DFT in VASP 6.6.1, with its usual datasets at 450 eV. rev-vdW-DF2 made the structures, from the proposals of the learned potential PET-MAD. RPBE, BEEF-vdW and r²SCAN+rVV10 are single points on those, with all lengths scaled to each one's own lattice. The face is an ideal one, in a small cell with no other defect, and energies are electronic unless they say otherwise. The slab is Al48Cu20, 11.9 Å thick with its lowest 24 atoms held, in a cell of 0.73 nm² by 25.7 Å. Its k-mesh is 3×3 for structures and 4×4 shifted for energies, which are extrapolated from a Gaussian smearing of 0.2 eV, and have a dipole correction. The slab's runs have no spin, and each state was tested for a magnet from one start in rev-vdW-DF2. Against rev-vdW-DF2's, lengths are +1.1% in RPBE, +0.4% in BEEF-vdW, -1.1% in r²SCAN+rVV10. The guest is counted from solid Ru, and the atom that it replaces from solid Cu, which needn't be in equilibrium with this compound.", "search": "One Cu atom was replaced in each of 2 of its planes. At each site, PET-MAD relaxed 32 starts up to 1.5 Å off the site, and DFT the lowest one or two that stayed within 2.4 Å of it and left the other atoms on theirs. Any structure in which whole planes of the film had slid was set aside, even if lower, since these values are for the unfaulted film. The guest may be lower between the atoms, on top of the face, or where a neighbour has filled the site, none of which is sought here, and nor is any barrier.", "known_errors": ["Our check against measurements, mostly quoted ones, had only lone atoms in pure metals, with no halogen and only two on a lattice site. It added the interstitials' zero-point energies. For the deepest H's energy against the enthalpy of solution in the bulk, in 14 cases (H), rev-vdW-DF2 was off by a mean 0.11 eV (24% of their mean size), and by 21% in the changes between them, which met our mark. The first figure is 42% in RPBE, 52% in BEEF-vdW and 23% in r²SCAN+rVV10. For the face's state against the deepest, beside the enthalpy of segregation, in 15 cases (C, S, Si and H), rev-vdW-DF2 was off by a mean 0.29 eV (23% of their mean size), and by 56% in the changes between them, which missed our mark. The first figure is 25% in RPBE, 25% in BEEF-vdW and 30% in r²SCAN+rVV10. Those on a lattice site were off by 0.70 eV (50%) and 0.75 eV (79%), against measurements that we had marked beforehand as weak.", "In random samples, the differences between a case's states and tops moved by a mean 0.01 eV (1% of their mean size) and at most 0.10 eV, in 174 cases, with two more k-points each way in rev-vdW-DF2. Lone atoms' formation energies then moved by a mean 0.01 eV (1% of their mean size) and at most 0.14 eV, in 171 cases. The Bader charges' grid wasn't tested.", "Our DFT code, a second code with its own datasets, differed on the energies between states and tops by a mean 0.02 eV (1% of their mean size) and at most 0.14 eV, in 122 cases, and in r²SCAN+rVV10 by a mean 0.02 eV (1% of their mean size) and at most 0.15 eV, in 122 cases. It didn't repeat the formation energies.", "On lattice sites, a larger slab moved those differences in rev-vdW-DF2 by a mean 0.11 eV (13% of their mean size) and at most 0.53 eV, in 18 cases, and the formation energies by a mean 0.09 eV (5% of their mean size) and at most 0.59 eV, in 20 cases.", "Between the atoms, a larger slab moved those differences in rev-vdW-DF2 by a mean 0.08 eV (4% of their mean size) and at most 0.37 eV, in 9 cases, and the formation energies by a mean 0.05 eV (4% of their mean size) and at most 0.20 eV, in 9 cases.", "With three times the starts, on the same potential, 1 of 119 states and 1 of 15 tops were new or over 0.05 eV lower."], "sites": [{"site_under_the_outermost_atoms_Å": 1.0, "the_guest_lies": "in the site", "formation_energy_eV": {"rev-vdW-DF2": -1.1, "RPBE": -1.16, "BEEF-vdW": -1.17, "r²SCAN+rVV10": -1.22, "range": "0.12 eV, 10% of their mean size", "signs": "agree"}, "energy_over_that_at_3.5_Å_eV": {"rev-vdW-DF2": -0.14, "RPBE": -0.12, "BEEF-vdW": -0.13, "r²SCAN+rVV10": -0.25, "range": "0.13 eV, 81% of their mean size", "signs": "agree"}, "in_rev-vdW-DF2": {"move_off_the_site_Å": 0.06, "height_over_the_clean_face's_outermost_atoms_Å": -0.92, "nearest_neighbours_Å": {"Al": [2.5, 2.5, 2.5, 2.5, 2.61, 2.61, 2.61, 2.61], "Cu": [2.58]}, "bader_charge_e": -3.5, "largest_move_of_a_film_atom_Å": 0.27, "it_and_its_neighbours_Å": "Ru 0.00 0.00 -0.92; Al -0.98 2.09 0.03; Al -2.09 -0.98 0.03; Al 0.98 -2.09 0.03; Al 2.09 0.98 0.03; Cu 0.00 0.00 -3.50; Al -2.12 0.76 -2.24; Al 2.12 -0.76 -2.24; Al -0.76 -2.12 -2.24; Al 0.76 2.12 -2.24"}}, {"site_under_the_outermost_atoms_Å": 3.5, "the_guest_lies": "in the site", "formation_energy_eV": {"rev-vdW-DF2": -0.96, "RPBE": -1.04, "BEEF-vdW": -1.04, "r²SCAN+rVV10": -0.97, "range": "0.08 eV, 8% of their mean size", "signs": "agree"}, "in_rev-vdW-DF2": {"move_off_the_site_Å": 0.06, "height_over_the_clean_face's_outermost_atoms_Å": -3.41, "nearest_neighbours_Å": {"Al": [2.53, 2.53, 2.53, 2.53, 2.55, 2.55, 2.55, 2.55], "Cu": [2.55, 2.66]}, "bader_charge_e": -3.51, "largest_move_of_a_film_atom_Å": 0.23, "it_and_its_neighbours_Å": "Ru 0.00 0.00 -3.41; Al 2.10 0.77 -2.23; Al 0.77 -2.10 -2.23; Al -0.77 2.10 -2.23; Al -2.11 -0.77 -2.23; Cu 0.00 0.00 -5.95; Al 0.77 2.10 -4.65; Al 2.10 -0.77 -4.65; Al -2.10 0.77 -4.65; Al -0.77 -2.10 -4.65; Cu 0.00 0.00 -0.75"}}], "run_times": ["rev-vdW-DF2 single points on a crystal at several volumes in VASP, 3 runs (1 to 6 atoms): 370 to 532 s each on 16 vCPUs (AMD EPYC).", "RPBE single points on a crystal at several volumes in VASP, 3 runs (1 to 6 atoms): 24 to 125 s each on 16 vCPUs (AMD EPYC).", "BEEF-vdW single points on a crystal at several volumes in VASP, 3 runs (1 to 6 atoms): 333 to 625 s each on 16 vCPUs (AMD EPYC).", "r²SCAN+rVV10 single points on a crystal at several volumes in VASP, 3 runs (1 to 6 atoms): 81 to 693 s each on 16 vCPUs (AMD EPYC).", "a search with the learned potential PET-MAD, 3 runs (68 atoms): 30 to 65 s each on 16 vCPUs (AMD EPYC, Intel Xeon).", "rev-vdW-DF2 relaxation of a slab in VASP, with the learned potential PET-MAD choosing the steps, 4 runs (68 atoms): 691 to 927 s each on 16 vCPUs (AMD EPYC, Intel Xeon).", "rev-vdW-DF2 single point on a slab in VASP, with Bader's charges by critic2, 3 runs (68 atoms): 334 to 421 s each on 16 vCPUs (AMD EPYC, Intel Xeon).", "RPBE, BEEF-vdW and r²SCAN+rVV10 single points on a slab in VASP, 3 runs (68 atoms): 1,669 to 2,288 s each on 16 vCPUs (AMD EPYC, Intel Xeon).", "rev-vdW-DF2 test for spin in VASP, 3 runs (68 atoms): 1,364 to 2,000 s each on 16 vCPUs (AMD EPYC)."]}